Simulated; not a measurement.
{"property": "charge levels of a point defect", "host": "hexagonal La₂O₃", "formula": "La2O3", "space_group": "P-3m1", "defect": "an interstitial O", "symbol": "O_i", "method": "The defects' values and the gaps are calculated by DFT, and not measured. The main ones are the hybrid HSE06's, with PBE0's and r²SCAN's beside them where those were obtained. The program is the DFT code, a plane-wave PAW code, at 420 eV, with one mean-value k-point in each supercell. In every functional the cell is held at r²SCAN's lattice, and the host's sites and the distances between them are r²SCAN's. At each charge r²SCAN relaxed many starts in the small cell (sites, bonds made or broken, spins and random moves), and the best of those in the main cell. HSE06 then relaxed the best few at the charges that might be stable, with further starts where a carrier might settle on one atom. PBE0, whose gap is wider, relaxed HSE06's lowest states again. Charged cells have Kumagai and Oba's correction (Phys. Rev. B 89, 195205), by our own code, with the static permittivity. Band edges are the perfect crystal's in the same functional, a hybrid's from a coarse mesh plus r²SCAN's change to a fine one, and they aren't shifted to the measured gap. As a check of the size, r²SCAN's lowest structures were relaxed again in the large cell. There is no spin–orbit coupling, dispersion term or vibrational energy. Each run's spin is collinear and fixed. Open shells with no net spin were tried only on dangling bonds in a covalent crystal, or where some moments had turned over by themselves. Holes on separate anions were mostly tried only with parallel spins, so their net spin is undecided.", "known_error": "Against 60 measured levels of pairs, most of them in Si and none a deep one in an oxide, this method's HSE06 missed by 0.09 eV on average and by at most 0.42, so close levels or spins may be in the wrong order, and 14 of the 60 came out metastable or at or beyond a band's edge. Against 18 measured binding energies HSE06 missed by 0.21 eV on average and by at most 0.74, nearly always binding too strongly. Other functionals' values weren't checked against measurements. Levels in wide-gap oxides and nitrides are probably less sure, since they move with the share of exact exchange. The large cell moved about 95% of r²SCAN's levels and bindings by 0.09 eV or less, though it tends to move a layered host's further. Searching 61 defects again, with three times the random moves, found a lower state in HSE06 for 5 of them, by 0.2 to 0.5 eV, and at 7 of 183 stable charges.", "definitions": "Each charge has the lowest sites, shape and spin that were found for it, so a level may join states on unlike sites. Levels are thermodynamic. Stable charges, structures and unlabelled values are HSE06's. A level at or just beyond an edge is of a localised state, and may lie inside the real gap, above all where HSE06's is too narrow. Another functional's values are for the same charges, from its own valence band, and may lie outside its own gap. They're left out where no such state was obtained in it, or its lowest isn't counted. A state isn't counted if a carrier has over 30% of its weight spread on the far half of the atoms, so shallow, hydrogen-like levels are missing, and such a donor or acceptor shows as charged across the gap. Nor is one in which the host breaks down at an extreme charge, by joining its anions with more holes than the parts bring or by further atoms leaving their sites, though most that have a milder charge's shape do count, as do most pairs with v_O at +2. Such states weren't searched in full. A state's energy is its cell's less the perfect cell's, with its electrons exchanged at the valence band's top and no reservoir for its atoms. Its nearest atoms are in Å from its middle. An atom's moment is the spin in its share of the cell, which can be a neighbour's dangling bond's. A small v is a vacancy.", "notes_with_values_in_HSE06_unless_they_name_another_method": ["Some of these results are doubtful; see the notes after them."], "band_gap_eV": {"HSE06": 5.31, "PBE0": 6.05, "r2SCAN": 4.23}, "stable_charges_in_HSE06": [2, 0, -2], "charge_transition_levels": [{"transition": "(+2/0)", "above_valence_band_eV": {"HSE06": 0.82, "PBE0": 1.2, "r2SCAN": 0.03, "r2SCAN_in_the_large_cell": 0.05}, "below_conduction_band_in_HSE06_eV": 4.48}, {"transition": "(0/-2)", "above_valence_band_eV": {"HSE06": 2.29, "PBE0": 2.67, "r2SCAN": 1.43, "r2SCAN_in_the_large_cell": 1.46}, "below_conduction_band_in_HSE06_eV": 3.01}], "levels_of_metastable_charges_between": [{"transition": "(+2/+1)", "above_valence_band_eV": {"HSE06": 1.11, "PBE0": 1.49, "r2SCAN": 0.08, "r2SCAN_in_the_large_cell": 0.11}, "below_conduction_band_in_HSE06_eV": 4.19}, {"transition": "(+1/0)", "above_valence_band_eV": {"HSE06": 0.53, "PBE0": 0.91, "r2SCAN": -0.03, "r2SCAN_in_the_large_cell": -0.01}, "below_conduction_band_in_HSE06_eV": 4.77}, {"transition": "(0/-1)", "above_valence_band_eV": {"HSE06": 2.99, "r2SCAN": 1.86}, "below_conduction_band_in_HSE06_eV": 2.32}, {"transition": "(-1/-2)", "above_valence_band_eV": {"HSE06": 1.6, "r2SCAN": 1.01}, "below_conduction_band_in_HSE06_eV": 3.71}], "states": [{"method": "HSE06", "charge": 2, "stable_for_fermi_levels_eV": [0.0, 0.82], "net_spin_μB": 0, "structure": "One O lies between the sites, with 1 O at 1.44 Å and 3 La at 2.41 to 2.50 Å. Of the host's other atoms, these have drawn together: O–O from 2.89 to 1.47 Å.", "energy_eV": {"HSE06": -565.964}, "of_which_Kumagai_Oba_correction_eV": 0.322, "nearest_atoms": ["O 0.00 0.00 0.00", "O 1.09 -0.64 -0.70", "La -1.20 -1.79 1.06", "La 0.93 1.94 1.08", "La -1.15 0.67 -2.12", "O -1.63 0.95 2.15", "O -1.12 2.96 -0.49", "O -3.15 -0.48 -0.53", "O 2.82 0.64 1.66", "O -1.10 -1.63 -2.69", "O 0.86 -2.77 1.66", "O 0.86 1.75 -2.71", "La 2.87 -1.65 1.03", "La 0.85 -2.83 -2.08", "La 2.87 0.65 -2.10", "La -3.23 1.87 0.64", "O -2.67 1.55 3.01"], "next_state_found": {"method": "HSE06", "higher_by_eV": {"HSE06": 0.93}, "net_spin_μB": 2, "structure": "One O lies 0.68 Å from a 6-fold site of O, with 1 O at 1.31 Å and 4 La at 2.56 to 3.23 Å. Its largest moments, in μB, are 0.84 on O, 0.43 on O and 0.43 on O."}}, {"method": "HSE06", "charge": 1, "stable_for_fermi_levels_eV": null, "net_spin_μB": 1, "structure": "One O lies 0.65 Å from a 6-fold site of O, with 1 O at 1.31 Å and 3 La at 2.55 to 2.60 Å. Its largest moments, in μB, are 0.43 on O and 0.43 on O.", "energy_eV": {"HSE06": -564.852}, "of_which_Kumagai_Oba_correction_eV": 0.138}, {"method": "HSE06", "charge": 0, "stable_for_fermi_levels_eV": [0.82, 2.29], "net_spin_μB": 0, "structure": "One O lies 0.71 Å from a 6-fold site of O, with 1 O at 1.43 Å and 4 La at 2.46 to 3.14 Å.", "energy_eV": {"HSE06": -564.318}, "of_which_Kumagai_Oba_correction_eV": 0, "nearest_atoms": ["O 0.00 0.00 0.00", "O -1.04 -0.62 -0.75", "La -0.48 2.06 1.25", "La 1.54 -1.46 1.24", "La 1.47 0.83 -1.92", "O 1.51 0.86 1.91", "La -2.52 -1.46 1.17", "O -2.45 0.84 1.79", "O -0.51 -2.55 1.80", "O -0.54 1.93 -2.55", "O 1.41 -1.46 -2.54", "La -2.58 0.84 -1.99", "La -0.56 -2.68 -2.00", "O 3.42 -0.33 -0.35", "O 1.43 3.12 -0.34"], "next_state_found": {"method": "HSE06", "higher_by_eV": {"HSE06": 0.53}, "net_spin_μB": 0, "structure": "One O lies between the sites, with 1 O at 1.42 Å and 4 La at 2.39 to 2.51 Å."}}, {"method": "HSE06", "charge": -1, "stable_for_fermi_levels_eV": null, "net_spin_μB": 1, "structure": "One O lies between the sites, with 6 O at 2.45 to 2.63 Å and 6 La at 2.65 to 2.69 Å. Its largest moments, in μB, are 0.77 on O, 0.11 on O and 0.10 on O.", "energy_eV": {"HSE06": -561.333}, "of_which_Kumagai_Oba_correction_eV": -0.002}, {"method": "HSE06", "charge": -2, "stable_for_fermi_levels_eV": [2.29, 5.31], "net_spin_μB": 0, "structure": "One O lies between the sites, with 6 La at 2.57 to 2.59 Å and 6 O at 2.64 to 2.65 Å.", "energy_eV": {"HSE06": -559.735}, "of_which_Kumagai_Oba_correction_eV": 0.075, "nearest_atoms": ["O 0.00 0.00 0.00", "La -1.85 1.07 1.44", "La -1.85 -1.06 -1.44", "La 1.86 1.07 1.44", "La 1.86 -1.06 -1.44", "La 0.00 -2.15 1.43", "La 0.00 2.15 -1.44", "O -2.12 -1.23 1.00", "O -2.11 1.23 -1.00", "O 0.00 -2.44 -1.01", "O 2.12 -1.23 0.99", "O 0.00 2.45 1.00", "O 2.12 1.23 -1.00", "O 0.00 -0.01 3.07", "O 0.00 0.01 -3.07"], "next_state_found": {"method": "HSE06", "higher_by_eV": {"HSE06": 0.06}, "net_spin_μB": 0, "structure": "One O lies between the sites, with 4 La at 2.29 to 2.70 Å and 4 O at 2.70 to 2.76 Å. One O lies between the sites, with 4 La at 2.30 to 2.45 Å and 4 O at 2.76 to 2.92 Å. One O lies between the sites, with 4 La at 2.30 to 2.43 Å and 4 O at 2.76 to 2.91 Å. A 4-fold site of O is empty, 1.85 Å from the O, 3.82 Å from the O and 1.23 Å from the O. A 4-fold site of O is empty, 1.89 Å from the O, 1.19 Å from the O and 3.84 Å from the O. The two empty sites are 2.89 Å apart."}}], "search": {"charges_tried": [-4, -3, -2, -1, 0, 1, 2], "r2SCAN_relaxations_in_the_small_cell": 526, "r2SCAN_relaxations_in_the_main_cell": 51, "HSE06_relaxations": 25}, "host_crystal": {"lattice": "relaxed in r²SCAN", "primitive_cell_Å": ["3.9357 0.0000 0.0000", "-1.9679 3.4085 0.0000", "0.0000 0.0000 6.1240"], "atoms_Å": ["La 0.0000 2.2723 1.5072", "La 1.9679 1.1362 4.6168", "O 0.0000 0.0000 0.0000", "O 0.0000 2.2723 3.9570", "O 1.9679 1.1362 2.1670"], "static_permittivity_in_r2SCAN_xx_yy_zz": [25.8, 25.8, 26.6], "supercells": {"small": {"atoms": 70, "nearest_image_Å": 10.4}, "main": {"atoms": 120, "nearest_image_Å": 13.6, "matrix": [[2, 4, 0], [2, -2, 0], [-1, -2, -2]], "k_point": [0.397, -0.188, -0.208]}, "large": {"atoms": 240, "nearest_image_Å": 17}}}, "notes_on_the_results": {"notes_with_values_in_HSE06_unless_they_name_another_method": ["O_i(+2) has more bonds between the host's anions than at -2, so its further holes may be held by the rearranged host as much as by the defect.", "O_i(-4) has a state in which atoms of the host have left their sites to take the further electrons, which isn't counted. It would lie under the more positive charges for a Fermi level above 4.95 eV.", "O_i(-3) has a state in which atoms of the host have left their sites to take the further electrons, which isn't counted. It would lie under the more positive charges for a Fermi level above 4.90 eV.", "In HSE06 the host traps a hole by itself, 0.28 eV from the band's edge, so a further one that a defect holds no more than 0.05 eV deeper isn't counted."]}, "run_times": ["search of many r²SCAN relaxations, four at a time, in the small cell, 7 runs (71 atoms): 1,481 to 4,701 s each on 16 vCPUs (AMD EPYC).", "r²SCAN relaxation, in the main cell, 52 runs: 55 to 507 s each on 8 vCPUs (AMD EPYC).", "HSE06 band edges, in the primitive cell (5 atoms): 10 s on 32 vCPUs (AMD EPYC).", "r²SCAN band edges, in the primitive cell, 2 runs (5 atoms): 4 to 11 s each on 32 vCPUs (AMD EPYC).", "HSE06 relaxation, in the main cell, 26 runs: 6 to 55 s each on one H100.", "r²SCAN relaxation, in the large cell, 5 runs: 5 to 11 s each on one H100.", "PBE0 relaxation, in the main cell, 5 runs: 5 to 11 s each on one H100.", "PBE0 band edges, in the primitive cell (5 atoms): 8 s on 32 vCPUs (AMD EPYC)."]}